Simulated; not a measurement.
{"material": "amorphous SiO₂/largely crystalline HfO₂ with an oxide layer of 75% Gd and 25% Ba", "family": "dipole layers between amorphous silica and largely crystalline hafnia", "design": {"dopant": "Ba", "codopant": "Gd", "share": 75}, "added_cations_1e14_per_cm2": {"Ba": 1.81, "Gd": 5.44}, "method": "Learned potentials made this structure. NEP89 quenched the two films, and PET-MAD relaxed them, and then, with every mass set to 25 u, melted the middle of the stack at 5000 K, held it at 3200 K for 4.5 ps, cooled it to 1400 K in 9 ps and then to 100 K, and relaxed it. r²SCAN in VASP at 420 eV (PAW, Γ point, dipole correction) then relaxed it for up to 12 steps, towards 0.12 eV/Å. Atoms tagged 0 stayed where the potentials put them, and those tagged 2 moved as one body. A threshold shift is the vacuum step of a blank, which is the same stack with a layer of HfO₂, less this stack's. The learned potential is poor for open 4f shells, so it melted Y in place of Gd, and only the DFT relaxation tells the two apart. There Gd is trivalent, with its 4f electrons held in the core, so their levels are left out of the gap. Our DFT code has no PAW file of Eu, Gd or Yb with 4f in the core, so VASP calculated these cells. The undoped ones are our DFT code's.", "check_against_measurements": "This method missed its check: for six elements, differences between mean shifts were 0.32 V off, where 0.25 was allowed and predicting no change gives 0.44. That supports a large change's direction, and not its size. The other quantities are unchecked. No measured shift was compared for Ba. Measured with Gd alone, in other stacks: about −0.35 V from a cap of unknown dose, though +0.11 V without the gate's silicon overlayer (Caraveo-Frescas et al., Applied Physics Letters, 2012).", "limits": "There is no silicon channel, gate metal or fixed charge, and the layer was put at the interface by hand. The potentials have no explicit long-range electrostatics. PET-MAD's energies favour large dipoles more than r²SCAN's do, so it probably exaggerates differences between layers. The slab's free faces can set its gap. The melt's height is fixed by an assumed volume for each oxide, which the added thickness mostly repeats.", "note": "This is one small glass. Its step scatters from glass to glass by 0.6 to 1.2 V, depending on the layer, so only the mean of many is a prediction. A state's shares are of its weight inside VASP's PAW spheres, and another division would give other shares.", "zero_of_the_shifts": "The blank only adds HfO₂ to HfO₂, which should shift nothing, yet its vacuum step lies 0.26 ± 0.05 V from that of the stack with no layer, for an unknown cause. So the zero of these shifts is unsure by about that much, and those from the blank were mostly more negative than the measured ones.", "threshold_shift_of_all_cells_V": {"mean": -0.857, "standard_error": 0.074, "cells": 128, "mean_from_the_stack_with_no_layer": -0.592}, "r2SCAN": {"vacuum_step_hafnia_less_silica_eV": 0.004, "slab_gap_eV": 3.441, "highest_filled_state_shares": {"O": 0.94, "Si": 0.0, "Hf": 0.06, "Ba": 0.0, "Gd": 0.0}, "lowest_empty_state_shares": {"O": 0.28, "Si": 0.02, "Hf": 0.17, "Ba": 0.01, "Gd": 0.51}, "threshold_shift_V": -1.294, "largest_force_left_eV_per_angstrom": 0.219, "dopants": {"Ba": {"effective_coordination_number": 5.18, "oxygen_bond_angstrom": 2.727, "share_of_its_oxygens_on_Si": 0.92, "share_of_its_oxygens_on_Hf": 0.17}, "Gd": {"effective_coordination_number": 5.06, "oxygen_bond_angstrom": 2.269, "share_of_its_oxygens_on_Si": 0.28, "share_of_its_oxygens_on_Hf": 0.79}}, "Si_O_Si_bridges": 43, "oxygens_on_one_Si": 10, "O_O_bonds": 0}, "structure_from_the_learned_potentials": {"cell_angstrom": [10.5, 10.5, 30.0], "elements": "O Si O Si O O O Si Si Si Si O O O O O O O Si O O O O O O O O Si Si O O O Si Si Si Si O O O O O Si O Si Si O O Si O O O Si Si Si O O Si O O O O O O O O O O Si Si O O Si O O O Hf Hf O O O O Hf Hf O O Hf O O O Hf Hf O Hf O O O O O O Hf Hf Hf O Hf Hf O O O O O O O O O Hf Hf Hf O O O O Hf Hf O O O Hf O O Hf O Hf Hf O Hf O O O O Hf O O O O O Ba Gd Gd O O Gd O O O Gd Ba O O O Gd O Gd O", "tags": "0001110010001000011100110010001011000011000011100001111111001111101111101221112211222212211111211122221112111111111222212222221111212121221222221111111111111111111", "positions_angstrom": [[5.39, 8.342, 6.098], [2.246, 3.444, 6.182], [2.34, 6.485, 8.166], [3.551, 8.972, 11.146], [9.151, 5.27, 10.911], [5.053, 8.641, 10.627], [1.194, 2.421, 5.465], [0.856, 8.887, 6.681], [7.873, 4.487, 10.289], [4.861, 2.137, 6.797], [2.404, 6.354, 6.537], [0.125, 1.775, 7.79], [9.918, 9.011, 10.446], [1.341, 10.381, 6.243], [5.27, 7.155, 8.414], [6.27, 3.005, 6.809], [5.158, 4.375, 8.657], [3.096, 3.826, 10.25], [1.881, 1.0, 11.338], [0.337, 1.112, 14.74], [3.773, 2.955, 5.89], [7.704, 4.504, 8.692], [9.222, 9.739, 13.562], [5.717, 6.629, 13.196], [3.962, 6.274, 6.168], [1.108, 8.76, 8.278], [2.472, 8.027, 10.405], [6.443, 4.4, 7.661], [5.823, 9.786, 6.712], [7.312, 9.922, 6.123], [7.961, 0.24, 10.711], [1.628, 7.661, 5.942], [6.717, 5.527, 12.645], [5.6, 2.604, 12.54], [0.986, 2.712, 8.77], [5.941, 8.342, 9.269], [6.418, 5.698, 6.669], [5.719, 9.681, 8.341], [3.158, 0.049, 10.989], [3.524, 8.626, 12.721], [4.353, 1.982, 8.348], [0.433, 1.247, 6.286], [5.031, 0.62, 6.238], [8.786, 10.09, 6.676], [10.164, 0.509, 13.382], [9.456, 1.694, 12.482], [8.147, 5.79, 13.366], [1.553, 7.498, 9.18], [9.752, 8.802, 6.413], [9.444, 0.815, 5.824], [1.853, 4.984, 5.847], [2.541, 3.918, 11.808], [0.166, 5.093, 10.449], [8.13, 1.588, 11.565], [0.979, 0.131, 12.379], [2.251, 2.332, 12.266], [3.154, 8.577, 14.314], [5.178, 2.681, 10.934], [0.121, 3.906, 9.417], [8.699, 10.322, 8.291], [7.496, 8.328, 9.681], [6.702, 5.331, 11.018], [3.344, 4.562, 12.997], [0.471, 6.556, 9.884], [1.37, 1.659, 9.962], [2.088, 3.343, 7.781], [1.133, 4.761, 11.693], [8.634, 9.576, 9.754], [4.448, 3.181, 9.533], [8.011, 2.935, 10.694], [6.846, 1.537, 12.563], [5.295, 6.881, 6.812], [4.03, 1.6, 16.47], [7.785, 0.606, 24.531], [7.456, 9.356, 22.718], [4.357, 5.421, 20.38], [6.107, 2.09, 15.807], [0.79, 7.702, 20.83], [10.225, 0.611, 24.48], [4.928, 9.362, 22.522], [0.682, 6.776, 18.356], [0.183, 1.374, 16.886], [1.094, 4.106, 23.007], [2.534, 4.105, 24.533], [4.975, 7.61, 24.48], [8.93, 5.856, 24.107], [5.907, 9.861, 18.45], [7.784, 4.106, 24.535], [2.207, 2.356, 22.719], [9.936, 2.125, 20.456], [9.125, 6.751, 17.854], [10.131, 6.317, 16.011], [3.526, 3.491, 17.284], [6.363, 0.419, 20.796], [2.535, 0.605, 24.533], [7.679, 5.57, 17.075], [8.664, 8.429, 18.603], [1.043, 0.789, 20.904], [7.457, 2.357, 22.72], [3.679, 5.855, 24.108], [3.68, 9.354, 24.107], [6.344, 4.107, 23.008], [6.687, 7.937, 20.88], [0.356, 5.726, 20.336], [7.456, 0.837, 18.831], [2.207, 9.356, 22.718], [2.378, 5.74, 19.895], [3.267, 9.756, 19.684], [4.385, 7.938, 15.154], [0.641, 3.9, 20.917], [3.302, 2.516, 19.02], [6.055, 4.412, 20.822], [4.725, 4.808, 18.536], [1.845, 7.623, 14.541], [2.167, 0.98, 19.291], [1.093, 0.606, 23.008], [8.93, 2.356, 24.108], [10.225, 4.111, 24.477], [10.179, 2.363, 22.523], [5.004, 3.9, 15.849], [7.785, 7.606, 24.532], [1.094, 7.606, 23.005], [8.93, 9.356, 24.107], [2.534, 7.604, 24.531], [10.178, 9.365, 22.521], [10.178, 5.865, 22.522], [5.312, 9.302, 20.308], [8.988, 0.326, 20.182], [2.779, 5.296, 16.278], [1.593, 6.79, 16.428], [2.207, 5.855, 22.718], [2.402, 7.844, 19.41], [6.344, 7.606, 23.007], [1.52, 0.117, 17.576], [6.344, 0.605, 23.006], [8.203, 2.662, 19.634], [7.457, 5.855, 22.721], [10.226, 7.611, 24.478], [6.38, 2.277, 17.8], [3.68, 2.355, 24.109], [4.929, 2.362, 22.524], [4.974, 4.11, 24.48], [4.975, 0.608, 24.479], [4.928, 5.865, 22.523], [4.266, 7.4, 20.05], [6.552, 9.292, 13.506], [4.369, 5.572, 14.621], [2.667, 1.69, 14.65], [4.675, 1.988, 13.687], [6.133, 4.048, 13.132], [6.944, 4.223, 18.838], [2.784, 8.061, 17.469], [9.047, 5.594, 19.488], [2.973, 10.067, 14.877], [8.569, 4.823, 15.252], [10.328, 7.705, 12.503], [1.716, 2.803, 16.343], [8.865, 0.816, 17.393], [6.063, 0.096, 15.573], [8.812, 8.804, 20.723], [0.467, 2.201, 18.733], [4.382, 9.856, 16.781], [7.866, 2.879, 15.344]]}, "structure_after_r2SCAN": {"cell_angstrom": [10.5, 10.5, 30.0], "elements": "O Si O Si O O O Si Si Si Si O O O O O O O Si O O O O O O O O Si Si O O O Si Si Si Si O O O O O Si O Si Si O O Si O O O Si Si Si O O Si O O O O O O O O O O Si Si O O Si O O O Hf Hf O O O O Hf Hf O O Hf O O O Hf Hf O Hf O O O O O O Hf Hf Hf O Hf Hf O O O O O O O O O Hf Hf Hf O O O O Hf Hf O O O Hf O O Hf O Hf Hf O Hf O O O O Hf O O O O O Ba Gd Gd O O Gd O O O Gd Ba O O O Gd O Gd O", "tags": "0001110010001000011100110010001011000011000011100001111111001111101111101221112211222212211111211122221112111111111222212222221111212121221222221111111111111111111", "positions_angstrom": [[5.39, 8.342, 6.098], [2.246, 3.444, 6.182], [2.34, 6.485, 8.166], [3.555, 8.972, 11.134], [9.129, 5.256, 10.903], [5.058, 8.651, 10.618], [1.194, 2.421, 5.465], [0.856, 8.887, 6.681], [7.835, 4.499, 10.288], [4.861, 2.137, 6.797], [2.404, 6.354, 6.537], [0.125, 1.775, 7.79], [9.9, 9.013, 10.46], [1.341, 10.381, 6.243], [5.27, 7.155, 8.414], [6.27, 3.005, 6.809], [5.158, 4.375, 8.657], [3.061, 3.845, 10.208], [1.876, 0.997, 11.314], [0.22, 1.164, 14.675], [3.773, 2.955, 5.89], [7.704, 4.504, 8.692], [9.187, 9.737, 13.517], [5.617, 6.665, 13.126], [3.962, 6.274, 6.168], [1.108, 8.76, 8.278], [2.493, 8.016, 10.384], [6.443, 4.4, 7.661], [5.823, 9.786, 6.712], [7.312, 9.922, 6.123], [7.897, 0.235, 10.666], [1.628, 7.661, 5.942], [6.648, 5.595, 12.579], [5.574, 2.636, 12.533], [0.986, 2.712, 8.77], [5.941, 8.342, 9.269], [6.418, 5.698, 6.669], [5.719, 9.681, 8.341], [3.148, 0.044, 10.964], [3.523, 8.645, 12.702], [4.353, 1.982, 8.348], [0.433, 1.247, 6.286], [5.031, 0.62, 6.238], [8.786, 10.09, 6.676], [10.111, 0.518, 13.318], [9.404, 1.685, 12.398], [8.081, 5.91, 13.275], [1.553, 7.498, 9.18], [9.752, 8.802, 6.413], [9.444, 0.815, 5.824], [1.853, 4.984, 5.847], [2.522, 3.93, 11.772], [0.144, 5.099, 10.441], [8.051, 1.577, 11.524], [0.952, 0.156, 12.353], [2.241, 2.345, 12.216], [3.105, 8.604, 14.278], [5.124, 2.702, 10.935], [0.121, 3.906, 9.417], [8.699, 10.322, 8.291], [7.503, 8.311, 9.638], [6.66, 5.392, 10.953], [3.344, 4.578, 12.942], [0.458, 6.558, 9.873], [1.375, 1.645, 9.934], [2.088, 3.343, 7.781], [1.101, 4.756, 11.692], [8.62, 9.57, 9.751], [4.426, 3.19, 9.525], [7.926, 2.941, 10.676], [6.78, 1.523, 12.531], [5.295, 6.881, 6.812], [3.872, 1.644, 16.434], [7.621, 0.657, 24.398], [7.292, 9.407, 22.585], [4.187, 5.475, 20.281], [5.95, 2.111, 15.749], [0.644, 7.747, 20.693], [10.061, 0.662, 24.347], [4.764, 9.413, 22.389], [0.529, 6.808, 18.234], [0.027, 1.402, 16.805], [0.93, 4.157, 22.874], [2.37, 4.156, 24.4], [4.811, 7.662, 24.347], [8.766, 5.907, 23.974], [5.802, 9.892, 18.384], [7.62, 4.157, 24.402], [2.043, 2.407, 22.586], [9.776, 2.163, 20.348], [8.993, 6.809, 17.682], [10.021, 6.402, 15.846], [3.377, 3.542, 17.235], [6.193, 0.468, 20.691], [2.371, 0.656, 24.4], [7.565, 5.623, 16.875], [8.528, 8.474, 18.416], [0.89, 0.832, 20.779], [7.293, 2.408, 22.586], [3.515, 5.906, 23.975], [3.516, 9.406, 23.974], [6.18, 4.158, 22.875], [6.51, 7.985, 20.755], [0.184, 5.772, 20.208], [7.302, 0.888, 18.74], [2.043, 9.407, 22.585], [2.216, 5.784, 19.774], [3.129, 9.805, 19.502], [4.347, 8.02, 15.143], [0.449, 3.953, 20.782], [3.107, 2.595, 18.966], [5.888, 4.475, 20.703], [4.554, 4.87, 18.437], [1.847, 7.57, 14.454], [2.001, 1.034, 19.179], [0.929, 0.657, 22.874], [8.766, 2.408, 23.975], [10.061, 4.162, 24.344], [10.015, 2.414, 22.39], [4.863, 3.93, 15.811], [7.621, 7.657, 24.399], [0.93, 7.657, 22.872], [8.766, 9.407, 23.974], [2.37, 7.656, 24.398], [10.014, 9.416, 22.388], [10.014, 5.916, 22.388], [5.147, 9.35, 20.214], [8.826, 0.365, 20.057], [2.626, 5.312, 16.241], [1.452, 6.806, 16.347], [2.043, 5.906, 22.585], [2.244, 7.876, 19.302], [6.18, 7.657, 22.874], [1.372, 0.153, 17.464], [6.18, 0.656, 22.873], [8.068, 2.711, 19.519], [7.293, 5.906, 22.588], [10.062, 7.662, 24.344], [6.216, 2.31, 17.719], [3.516, 2.406, 23.976], [4.765, 2.413, 22.391], [4.81, 4.161, 24.346], [4.811, 0.659, 24.346], [4.764, 5.916, 22.39], [4.091, 7.454, 19.959], [6.522, 9.263, 13.61], [4.268, 5.641, 14.617], [2.551, 1.729, 14.607], [4.646, 2.067, 13.701], [6.163, 4.082, 13.064], [6.803, 4.292, 18.715], [2.621, 8.083, 17.364], [8.892, 5.676, 19.326], [2.815, 10.079, 14.817], [8.504, 4.786, 15.112], [10.231, 7.652, 12.549], [1.558, 2.856, 16.276], [8.707, 0.86, 17.289], [5.898, 0.132, 15.539], [8.657, 8.816, 20.591], [0.309, 2.222, 18.628], [4.201, 9.89, 16.795], [7.707, 2.854, 15.261]]}, "run_times": ["melt and quench of 2 cells with the learned potential PET-MAD, 64 runs (163 atoms): 2,073 to 5,103 s each on 4 vCPUs (AMD EPYC, Intel Xeon).", "r²SCAN relaxation in VASP, 128 runs (163 atoms): 1,079 to 4,768 s each on 16 vCPUs (AMD EPYC, Intel Xeon).", "HSE06 single point in VASP, 4 runs (163 atoms): 1,829 to 2,457 s each on 16 vCPUs (AMD EPYC, Intel Xeon)."]}